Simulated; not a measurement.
{"formula": "SiP", "space_group": "Cmc2_1", "property": "band gap", "method": {"name": "HSE06, without phonons or spin–orbit coupling, but for the values that name the coupling", "program": "dft", "known_error": "In our tests on 150 semiconductors to which it gave 1 to 4 eV, HSE06 missed the measured gap by 0.3 eV on average, and was up to about 1 eV too narrow in ionic ones."}, "notes": ["HSE06's band edges were sought on its k-mesh, at points where the ground state's bands lie at or near their edges, and where its own levels pointed to a narrower gap. So a place that symmetry doesn't fix is usually taken from those bands, and is only rough.", "Coordinates of k are in the reciprocal axes of the conventional cell."], "values": {"band_gap_eV": 1.87, "gap_type": "indirect", "valence_top_at": "near k = (0.07, 0.11, 0)", "conduction_bottom_at": "near k = (0.36, 0.93, 0)", "least_direct_gap_eV": 1.98, "least_direct_gap_at": "near k = (0, 0.28, 0)", "band_gap_with_spin_orbit_eV": 1.87}, "measured": ["Measured: band gap 1.71 eV."], "structure": {"cell": {"a": 3.518, "b": 20.508, "c": 13.827}, "sites": [["Si", "4a", 0, 0.0599, 0], ["Si", "4a", 0, 0.1707, 0.0416], ["Si", "4a", 0, 0.2021, 0.6129], ["Si", "4a", 0, 0.205, 0.4438], ["Si", "4a", 0, 0.4326, 0.9288], ["Si", "4a", 0, 0.4356, 0.0981], ["P", "4a", 0, 0.0004, 0.6401], ["P", "4a", 0, 0.1138, 0.3521], ["P", "4a", 0, 0.2311, 0.9018], ["P", "4a", 0, 0.3106, 0.6423], ["P", "4a", 0, 0.3444, 0.1897], ["P", "4a", 0, 0.4589, 0.3993]], "relaxed_in": "r²SCAN+rVV10", "starting_structure": "a measured one from the Crystallography Open Database"}, "ground_state": {"method": "r²SCAN+rVV10", "program": "dft", "energy_above_hull_meV_per_atom": 0, "band_gap_eV": 1.41, "magnetic_order": "none"}, "notes_on_the_results": {"notes": ["Spin–orbit coupling doesn't change the gap in r²SCAN on this structure, and so is taken not to change HSE06's."]}, "run_times": {"this_property": ["HSE06 single point with band energies (24 atoms, 40 k-points, bands at 5 k-points): 3.3 min on 32 vCPUs (Intel Xeon).", "r²SCAN single point (24 atoms, 20 k-points): 7 s on 4 vCPUs (AMD EPYC).", "r²SCAN single point (24 atoms, 135 k-points): 26 s on 16 vCPUs (Intel Xeon).", "r²SCAN single point with band energies, 3 runs (24 atoms, 20 k-points): from 7 s (bands at 15 k-points) to 47 s (bands at 67 k-points) on 16 vCPUs, summing to 95 s.", "r²SCAN+SOC single point with band energies (24 atoms, 20 k-points, with a search for the band edges): 26 min on 16 vCPUs (Intel Xeon).", "Together these used 9.1 vCPU-hours.", "Of these, the runs added for a study of the band edges with spin–orbit coupling used 7.4 vCPU-hours."]}}